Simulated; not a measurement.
{"formula": "Lu2W3O12", "space_group": "Pbcn", "property": "phonon spectrum", "method": {"name": "harmonic phonons by finite displacements in r²SCAN", "program": "The DFT code for the forces and phonopy 4.13 for the dynamical matrices, with our own scripts for the force constants, their interpolation and the sums", "known_error": "In our tests of r²SCAN on insulators without moments, the highest optical frequency at Γ, without any longitudinal shift, was typically 1.3% from the measured one (91 crystals) and the entropy at 298 K 1.2% (62), with nine in ten within about 6 and 4%, but one soft polar mode was 30% too low. Those tests had phonopy's usual interpolation, and not this one, which hasn't been tested against measurement. It's least sure for the softest sound waves, which it can make too stiff or too soft, and so for the displacements, above all in layers, chains or molecules."}, "notes": ["The force constants are from frozen waves at 4 distinct wavevectors, on a superlattice that is at least 14 Å across. One further wave was calculated apart, and the interpolation doesn't use it.", "The LO–TO splitting is from Born charges and ε∞ found by perturbation theory with r²SCAN.", "The sums over the modes are given whether or not the crystal survives to each temperature, and leave out anharmonicity and thermal expansion.", "An instability between the calculated wavevectors could be missed, as could a weak one to a uniform strain.", "The Debye temperature is that of a Debye spectrum with the same mean frequency, and can lie far from the usual one, which rests on the sound waves.", "Wavevectors q are in the reciprocal axes of the conventional cell.", "The values leave out spin–orbit coupling.", "The remaining notes are on the crystal's structure and ground state.", "In a wide-gap oxide of Ti, V, Nb, Ta, Mo or W, the gap in r²SCAN is typically 0 to 15% below the measured edge of absorption, by our tests.", "With spin–orbit coupling a gap in r²SCAN is usually too narrow, so it needn't be nearer the real one than the gap without."], "caution": "The crystal's structure or ground state is in some doubt; see the notes after the results.", "values": {"has_imaginary_modes": false, "highest_frequency_cm-1": 1023, "optical_frequencies_at_gamma_cm-1": [29, 31, 34, 34, 38, 40, 42, 42, 43, 45, 49, 52, 54, 54, 58, 58, 59, 60, 63, 63, 63, 64, 70, 70, 71, 71, 73, 73, 74, 76, 76, 81, 82, 82, 84, 86, 87, 93, 95, 104, 108, 112, 113, 113, 115, 120, 124, 126, 131, 134, 134, 136, 137, 139, 139, 140, 140, 141, 144, 148, 150, 152, 153, 158, 159, 159, 161, 166, 167, 172, 173, 174, 176, 178, 184, 185, 187, 188, 190, 191, 192, 192, 195, 196, 200, 206, 208, 210, 210, 210, 213, 219, 223, 277, 280, 282, 285, 286, 287, 288, 289, 290, 290, 291, 293, 296, 299, 300, 302, 303, 306, 306, 308, 309, 310, 311, 312, 312, 314, 317, 318, 319, 322, 323, 323, 324, 325, 329, 330, 332, 332, 334, 335, 336, 336, 336, 339, 341, 343, 345, 346, 347, 351, 351, 352, 358, 361, 361, 364, 364, 365, 366, 367, 837, 840, 840, 840, 842, 842, 843, 844, 844, 844, 844, 844, 846, 847, 848, 849, 850, 850, 850, 850, 852, 852, 852, 852, 853, 854, 854, 855, 855, 956, 974, 975, 980, 988, 988, 995, 1005, 1006, 1006, 1007, 1007, 1007, 1009, 1011, 1015, 1016, 1019, 1023], "frequencies_at_zone_boundary_cm-1": {"q = (1/2, 0, 0)": [19, 19, 20, 20, 30, 30, 43, 43, 43, 43, 47, 47, 51, 51, 53, 53, 54, 54, 58, 58, 60, 60, 61, 61, 64, 64, 70, 70, 71, 71, 73, 73, 82, 82, 84, 84, 89, 89, 97, 97, 97, 97, 100, 100, 110, 110, 110, 110, 117, 117, 124, 124, 127, 127, 139, 139, 139, 139, 143, 143, 144, 144, 147, 147, 155, 155, 157, 157, 161, 161, 161, 161, 174, 174, 181, 181, 181, 181, 190, 190, 192, 192, 193, 193, 195, 195, 204, 204, 208, 208, 210, 210, 212, 212, 222, 222, 280, 280, 281, 281, 287, 287, 290, 290, 290, 290, 294, 294, 297, 297, 301, 301, 305, 305, 307, 307, 308, 308, 311, 311, 314, 314, 316, 316, 322, 322, 324, 324, 325, 325, 328, 328, 332, 332, 334, 334, 337, 337, 338, 338, 344, 344, 345, 345, 347, 347, 352, 352, 361, 361, 362, 362, 366, 366, 367, 367, 839, 839, 840, 840, 842, 842, 844, 844, 844, 844, 844, 844, 848, 848, 848, 848, 850, 850, 852, 852, 852, 852, 852, 852, 854, 854, 854, 854, 951, 951, 979, 979, 984, 984, 992, 992, 1006, 1006, 1007, 1007, 1009, 1009, 1012, 1012, 1014, 1014, 1021, 1021], "q = (1/2, 1/2, 1/2)": [28, 28, 28, 28, 32, 32, 32, 32, 38, 38, 38, 38, 44, 44, 44, 44, 55, 55, 55, 55, 62, 62, 62, 62, 70, 70, 70, 70, 80, 80, 80, 80, 85, 85, 85, 85, 94, 94, 94, 94, 107, 107, 107, 107, 112, 112, 112, 112, 119, 119, 119, 119, 132, 132, 132, 132, 137, 137, 137, 137, 145, 145, 145, 145, 151, 151, 151, 151, 158, 158, 158, 158, 180, 180, 180, 180, 185, 185, 185, 185, 192, 192, 192, 192, 193, 193, 193, 193, 209, 209, 209, 209, 216, 216, 216, 216, 280, 280, 280, 280, 289, 289, 289, 289, 295, 295, 295, 295, 299, 299, 299, 299, 303, 303, 303, 303, 312, 312, 312, 312, 314, 314, 314, 314, 322, 322, 322, 322, 327, 327, 327, 327, 331, 331, 331, 331, 339, 339, 339, 339, 345, 345, 345, 345, 351, 351, 351, 351, 363, 363, 363, 363, 366, 366, 366, 366, 840, 840, 840, 840, 842, 842, 842, 842, 844, 844, 844, 844, 845, 845, 845, 845, 850, 850, 850, 850, 853, 853, 853, 853, 857, 857, 857, 857, 974, 974, 974, 974, 979, 979, 979, 979, 1007, 1007, 1007, 1007, 1014, 1014, 1014, 1014, 1015, 1015, 1015, 1015], "q = (0, 1/2, 1/2)": [29, 29, 29, 29, 39, 39, 39, 39, 41, 41, 41, 41, 45, 45, 45, 45, 46, 46, 46, 46, 60, 60, 60, 60, 66, 66, 66, 66, 75, 75, 75, 75, 86, 86, 86, 86, 92, 92, 92, 92, 107, 107, 107, 107, 114, 114, 114, 114, 123, 123, 123, 123, 130, 130, 130, 130, 144, 144, 144, 144, 148, 148, 148, 148, 151, 151, 151, 151, 158, 158, 158, 158, 179, 179, 179, 179, 184, 184, 184, 184, 189, 189, 189, 189, 192, 192, 192, 192, 209, 209, 209, 209, 216, 216, 216, 216, 280, 280, 280, 280, 291, 291, 291, 291, 294, 294, 294, 294, 299, 299, 299, 299, 303, 303, 303, 303, 311, 311, 311, 311, 314, 314, 314, 314, 322, 322, 322, 322, 327, 327, 327, 327, 330, 330, 330, 330, 341, 341, 341, 341, 346, 346, 346, 346, 350, 350, 350, 350, 363, 363, 363, 363, 366, 366, 366, 366, 841, 841, 841, 841, 842, 842, 842, 842, 844, 844, 844, 844, 846, 846, 846, 846, 849, 849, 849, 849, 853, 853, 853, 853, 856, 856, 856, 856, 971, 971, 971, 971, 982, 982, 982, 982, 1006, 1006, 1006, 1006, 1013, 1013, 1013, 1013, 1016, 1016, 1016, 1016]}, "dispersion_cm-1": {"(ζ, 0, 0)": {"ζ = 0": [0, 0, 0, 29, 31, 34, 35, 38, 40, 42, 42, 43, 45, 49, 52, 54, 54, "…", 1011, 1015, 1016, 1019, 1023], "ζ = 1/4*": [10, 10, 16, 29, 29, 34, 38, 39, 41, 45, 45, 45, 48, 49, 52, 52, "…", 1012, 1014, 1015, 1019, 1022], "ζ = 1/2": [19, 19, 20, 20, 30, 30, 43, 43, 43, 43, 47, 47, 51, 51, 53, 53, 54, 54, 58, 58, 60, 60, 61, 61, 64, 64, 70, 70, 71, 71, "…", 1007, 1007, 1009, 1009, 1012, 1012, 1014, 1014, 1021, 1021]}, "(0, ζ, 0)": {"ζ = 0": [0, 0, 0, 29, 31, 34, 34, 38, 40, 42, 42, 43, 45, 49, 52, 54, 54, 58, "…", 1012, 1015, 1016, 1019, 1023], "ζ = 1/4*": [13, 18, 26, 31, 31, 31, 32, 36, 38, 39, 39, 45, 48, 49, 52, "…", 1013, 1015, 1016, 1018, 1022], "ζ = 1/2*": [21, 21, 25, 25, 29, 29, 38, 38, 40, 40, 40, 40, 49, 49, 55, 55, 59, 59, 59, 59, 60, 60, 62, 62, 67, 67, 72, 72, 76, 76, "…", 1007, 1007, 1010, 1010, 1014, 1014, 1015, 1015, 1019, 1019]}, "(0, 0, ζ)": {"ζ = 0": [0, 0, 0, 29, 31, 34, 34, 38, 40, 42, 43, 43, 45, 49, 52, 54, 54, 58, "…", 1011, 1015, 1016, 1019, 1023], "ζ = 1/4*": [12, 19, 29, 31, 33, 34, 35, 37, 41, 42, 43, 46, 47, 47, 50, "…", 1012, 1014, 1017, 1018, 1022], "ζ = 1/2*": [20, 20, 32, 32, 36, 36, 38, 38, 40, 40, 46, 46, 51, 51, 51, 51, 54, 54, 55, 55, 63, 63, 64, 64, 71, 71, 72, 72, 73, 73, "…", 1007, 1007, 1011, 1011, 1013, 1013, 1015, 1015, 1020, 1020]}}, "density_of_states": {"bin_width_cm-1": 100, "percent_of_modes": [20, 23, 12, 22, 0, 0, 0, 0, 14, 4, 6]}, "mean_frequency_cm-1": 364, "mean_frequency_by_element_cm-1": {"Lu": 134, "W": 206, "O": 443}, "debye_temperature_of_the_mean_frequency_K": 699, "widest_gap_cm-1": 469, "branch_groups": [{"branches": 96, "range_cm-1": [0, 233], "kinetic_energy_percent": {"O": 47, "W": 29, "Lu": 24}}, {"branches": 60, "range_cm-1": [277, 368], "kinetic_energy_percent": {"O": 91}}, {"branches": 28, "range_cm-1": [837, 857], "kinetic_energy_percent": {"O": 89, "W": 11}}, {"branches": 8, "range_cm-1": [947, 995], "kinetic_energy_percent": {"O": 92}}, {"branches": 12, "range_cm-1": [1005, 1023], "kinetic_energy_percent": {"O": 99}}], "zero_point_energy_meV_per_atom": 67.8, "vibrational_free_energy_meV_per_atom": {"50 K": 67, "100 K": 64, "200 K": 49, "298 K": 26, "600 K": -79, "1000 K": -272}, "vibrational_entropy_J_per_K_mol_atoms": {"50 K": 3.8, "100 K": 9.3, "200 K": 18.7, "298 K": 25.6, "600 K": 40.3, "1000 K": 52.2}, "isochoric_heat_capacity_J_per_K_mol_atoms": {"50 K": 5.6, "100 K": 10.6, "200 K": 16.1, "298 K": 18.8, "600 K": 22.6, "1000 K": 24.0}, "isochoric_specific_heat_at_298_K_J_per_g_K": 0.293, "mean_on_site_force_constant_N_per_m": {"Lu": 237, "W": 1102, "O": 286}, "rms_displacement_along_one_axis_at_298_K_Å": {"Lu": 0.098, "W": 0.106, "O": 0.167}, "rms_displacement_along_one_axis_at_0_K_Å": {"Lu": 0.033, "W": 0.034, "O": 0.072}, "rms_displacement_by_axis_at_298_K_Å": {"Lu": {"a": 0.102, "b": 0.095, "c": 0.096}, "W": {"a": 0.107, "b": 0.107, "c": 0.102}, "O": {"a": 0.167, "b": 0.17, "c": 0.164}}}, "structure": {"cell": {"a": 13.833, "b": 9.913, "c": 10.015}, "sites": [["Lu", "8d", 0.1181, 0.2493, 0.0328], ["W", "4c", 0, 0.9743, 0.25], ["W", "8d", 0.1435, 0.3927, 0.3839], ["O", "8d", 0.0312, 0.3206, 0.4302], ["O", "8d", 0.0616, 0.1285, 0.8672], ["O", "8d", 0.0851, 0.0783, 0.1664], ["O", "8d", 0.1396, 0.4305, 0.9112], ["O", "8d", 0.1645, 0.3607, 0.212], ["O", "8d", 0.237, 0.3201, 0.4818]], "relaxed_in": "r²SCAN", "starting_structure": "a calculated one from the Materials Project"}, "ground_state": {"method": "r²SCAN", "program": "dft", "energy_above_hull_meV_per_atom": 0, "magnetic_order": "none"}, "notes_on_the_results": {"notes": ["For the interpolation, each force constant, apart from the dipoles' part, which is summed by Ewald's method, is shared among its pair's periodic images, with weights that fall as the seventh power of their distance, and the shares are then adjusted to meet Born and Huang's conditions of rotational invariance and zero stress. That leaves the modes at the superlattice's own wavevectors as they were calculated.", "Calculated apart, the lowest mode is 16 cm⁻¹ at q = (1/2, 1/2, 0), where the interpolation gives 14.", "The optical frequencies at Γ are without the shift of the longitudinal modes, which takes none above the highest.", "The zone's boundary is listed only where a wave doubles the cell. The softest mode there has 52% of its kinetic energy on W, 27% on Lu and 21% on O, and moves the atoms mostly along c. O moves furthest.", "The dispersion's lines are in the reciprocal axes of the conventional cell, and run from Γ up to the wave that doubles the primitive cell. A point with * is interpolated, which is least sure for the lowest branches, and can make a real mode imaginary, or an imaginary one real. At ζ = 0 the longitudinal modes have their shift for that direction. Only the lowest and the highest modes are listed, and … stands for the rest.", "The remaining notes are on the crystal's structure and ground state.", "The ground state's band edges weren't searched for again with spin–orbit coupling, so its gap with that may be too wide."]}, "run_times": {"this_property": ["r²SCAN single point, 158 runs: from 30 s (68 atoms, 16 k-points) to 6.0 min (136 atoms, 9 k-points) on 16 vCPUs, summing to 5.4 h.", "r²SCAN DFPT permittivity and Born charges with their ground state (68 atoms, 8 k-points, further k-points of its own for the field's response): 3.1 min on 16 vCPUs (Intel Xeon).", "phonopy, phonon spectrum and thermal properties from given force constants (68 atoms): 19 s on 4 vCPUs (AMD EPYC).", "phonopy, phonon spectrum and thermal properties from given force constants (68 atoms): 3.9 min on 1 vCPU (Intel Xeon).", "phonopy, phonon density of states from given force constants (68 atoms): 19 s on 1 vCPU (Intel Xeon).", "phonopy, phonon dispersion from given force constants (68 atoms): 7 s on 1 vCPU (Intel Xeon).", "Together these used 87 vCPU-hours."]}}